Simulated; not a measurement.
{"formula": "CdGeN2", "space_group": "Pna2_1", "property": "point defect", "of": {"defect": "Cd on Ge's site"}, "method": {"name": "HSE06 supercell at one k-point, with the atoms held where r²SCAN left them after a search in PBEsol, and corrected for its size", "program": "VASP 6.6.1, with our DFT code for the band gap and the permittivities, and pydefect 0.10.1 for the correction", "known_error": "This sort of defect wasn't checked systematically, but donors' levels deeper than 0.1 eV were 0.3 eV from measured ones on average, and anion vacancies' 0.5 eV."}, "notes": ["Charges from 0 to −2 were calculated, in a supercell of 64 atoms whose images lie 10.4 Å apart. There, at one mean-value k-point, away from Γ, VASP relaxed eleven defect structures with PBEsol, and then, with r²SCAN, the best at each charge that the defect held. A relaxation stops, often at its first step in the second functional, once it is predicted to gain under 4 meV more in the first or 8 meV in the second, and that gain is counted. One that runs out of steps may have up to 50 meV left. The size correction (after Kumagai and Oba) uses a static permittivity of 10.8 to 11.9 by axis.", "Each charge's spin was chosen at a k-point that splits degenerate levels, and in PBEsol unless another came close there, so a higher one may be the true one. Only the nearest neighbours are listed, so longer bonds may be left out.", "The remaining notes are on the crystal's structure and ground state.", "The gap in r²SCAN is typically 20 to 30% too narrow, by our tests."], "values": {"host_band_gap_eV": 2.27, "stable_charges": [0, -1, -2], "further_charges_may_be_stable": true, "transition_levels": [{"charges": "0/-1", "above_valence_band_eV": 1.03, "below_conduction_band_eV": 1.23}, {"charges": "-1/-2", "above_valence_band_eV": 1.56, "below_conduction_band_eV": 0.7}]}, "structure": {"cell": {"a": 5.613, "b": 6.891, "c": 5.425}, "sites": [["Cd", "4a", 0.0789, 0.1236, 0], ["Ge", "4a", 0.0662, 0.6254, 0.0033], ["N", "4a", 0.0475, 0.5928, 0.3435], ["N", "4a", 0.1143, 0.1576, 0.4151]], "relaxed_in": "r²SCAN", "starting_structure": "a calculated one from the Materials Project"}, "ground_state": {"method": "r²SCAN", "program": "our DFT code", "energy_above_hull_meV_per_atom": 0, "magnetic_order": "none"}, "notes_on_the_results": {"notes": ["VASP then ran HSE06 on four of the defect's structures and on the perfect cell, with the atoms held. Those are the states that were stable in r²SCAN or might become so, and the hybrid hasn't tested any other charge. The valence-band top is the perfect cell's highest level, moved by r²SCAN's step from its k-point to the true top, and the gap of 2.3 eV is HSE06's by our DFT code.", "As the Fermi level rises through the gap, the defect's charge goes from 0 to −1, then −2. (0/−1) lies 1.03 eV above the valence-band top and 1.23 eV below the conduction-band bottom. (−1/−2) lies 1.56 eV above the valence-band top and 0.70 eV below the conduction-band bottom. No positive state was found to be stable in the gap.", "Counting from the valence-band top, the study from r²SCAN's energies, in the same gap, has (0/−1) at 1.25 eV; (−1/−2) at 1.80 eV. Not all of that study's levels are settled.", "At a charge of −2, it has 4 N at 2.17 Å, where Ge had 4 N at 1.86 Å. At a charge of −1, with one unpaired electron and 41% of the atoms' spin on one N, it has 4 N at 2.13 to 2.19 Å, where Ge had 4 N at 1.86 Å. At a charge of 0, with two unpaired electrons and 61% of the atoms' spin on three N, it has 4 N at 2.12 to 2.18 Å, where Ge had 4 N at 1.86 Å.", "No run was made at a positive charge, since the search stops where PBEsol shows no level of the defect's own for more holes, so such a state isn't ruled out."]}, "run_times": {"this_property": ["Our DFT code, r²SCAN single point (16 atoms, 48 k-points): 8 s on 4 vCPUs (Intel Xeon 6975P-C).", "Our DFT code, HSE06 single point with band energies (16 atoms, 90 k-points, bands at 1 k-point): 1.9 min on 16 vCPUs (AMD EPYC).", "Our DFT code, r²SCAN single point with band energies (16 atoms, 108 k-points, bands at 4 k-points): 14 s on 4 vCPUs (AMD EPYC 9R45).", "Our DFT code, r²SCAN DFPT Γ-point phonons, permittivity and Born charges with their ground state (16 atoms, 120 k-points, further k-points of its own for the field's response): 9 s on one H100 GPU.", "pydefect, finite-size charge corrections, 17 runs: 2 to 3 s each on 4 vCPUs (AMD EPYC), summing to 39 s.", "Its runs, timed or not, include those on the perfect crystal, and the semilocal search for the defect's structures."]}}